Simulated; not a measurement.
{"formula": "Ti4CrC5", "space_group": "R-3m", "property": "plasma frequency and Fermi velocity", "method": {"name": "r²SCAN", "program": "The DFT code and BoltzTraP2 26.3.1", "known_error": "In our tests on 28 metals, its plasma frequencies missed the measured ones by 13% in the median and were mostly too high, most of all in the magnets Fe and FeSn, at 1.7 and 2.6 times the measured."}, "notes": ["BoltzTraP2 interpolated the bands from 840 irreducible k-points. The sums over the Fermi surface are at 300 K, without spin–orbit coupling. The plasma frequency is Drude's, unscreened. All electrons are taken to have one mean free path λ, which isn't calculated. Correlations that make electrons heavier are left out.", "These are the figures of the magnetic order that is given, and can change much with that order.", "The remaining notes are on the crystal's structure and ground state.", "r²SCAN puts the magnetic metals Cr, Fe and Co too low in energy beside many of their compounds, so one that has been made can seem unstable, most of all where that element is among its competing phases.", "r²SCAN can give a metal moments that are too large, or that the real one lacks, and can choose the wrong order."], "caution": "The crystal's structure or ground state is in some doubt; see the notes after the results.", "values": {"plasma_frequency_eV": 3.13, "rms_fermi_velocity_1e5_m_per_s": 3.64, "resistivity_times_mean_free_path_1e-16_ohm_m2": 20.5, "lowest_plasma_frequency_eV": 2.6, "highest_plasma_frequency_eV": 3.37, "resistivity_times_mean_free_path_along_best_axis_1e-16_ohm_m2": 17.1, "resistivity_times_mean_free_path_along_worst_axis_1e-16_ohm_m2": 34.1}, "structure": {"cell": {"a": 3.04, "c": 36.906}, "sites": [["Ti", "6c", 0, 0, 0.2005], ["Ti", "6c", 0, 0, 0.3983], ["Cr", "3a", 0, 0, 0], ["C", "3b", 0, 0, 0.5], ["C", "6c", 0, 0, 0.0985], ["C", "6c", 0, 0, 0.3027]], "relaxed_in": "r²SCAN", "starting_structure": "a calculated one from the Materials Project"}, "ground_state": {"method": "r²SCAN", "program": "dft", "energy_above_hull_meV_per_atom": 30, "magnetic_order": "antiferromagnetic", "kind_of_order_is_decided_in_this_method": false}, "notes_on_the_results": {"notes": ["The plasma frequency is 3.37 eV in the ab plane and 2.60 along c, with a root mean square of 3.13. On their own k-mesh, these sums have 0.28 states per eV and atom at the Fermi level.", "The resistivity times λ is 17.1 × 10⁻¹⁶ Ω m² in the ab plane and 34.1 along c, with a harmonic mean of 20.5.", "The remaining notes are on the crystal's structure and ground state.", "The magnetic order is undecided, since the lowest states are too close to rank with confidence."]}, "run_times": {"this_property": ["r²SCAN single point with band energies, 8 runs (20 atoms, 512 k-points, spin-polarised): from 19 s (bands at 52 k-points) to 52 s (bands at 420 k-points) on 16 vCPUs (AMD EPYC), summing to 4.8 min.", "BoltzTraP2, band interpolation and Boltzmann transport, 4 runs (20 atoms): from 6 s (24 bands, 52 irreducible k-points) to 11 s (24 bands, 840 irreducible k-points) on 4 vCPUs (Intel Xeon), summing to 31 s.", "Together these used 79 vCPU-minutes."]}}